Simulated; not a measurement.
{"formula": "Na2CrPuS4", "space_group": "P2/m", "property": "plasma frequency and Fermi velocity", "method": {"name": "r²SCAN", "program": "The DFT code and BoltzTraP2 26.3.1", "known_error": "In our tests on 28 metals, its plasma frequencies missed the measured ones by 13% in the median and were mostly too high, most of all in the magnets Fe and FeSn, at 1.7 and 2.6 times the measured."}, "notes": ["BoltzTraP2 interpolated the bands from 468 irreducible k-points. The sums over the Fermi surface are at 300 K, without spin–orbit coupling. The plasma frequency is Drude's, unscreened. All electrons are taken to have one mean free path λ, which isn't calculated. Correlations that make electrons heavier are left out.", "In reality an actinide's 5f bands are much changed by spin–orbit coupling and by correlation, which are left out, so these figures are only a rough guide wherever those bands reach the Fermi level.", "These are the figures of the magnetic order that is given, and can change much with that order.", "The remaining notes are on the crystal's structure and ground state.", "A partly filled 5f shell has several states in r²SCAN, and a calculation can end in one that is up to 0.1 eV per atom above the lowest, with another gap and another ranking of the magnetic orders.", "r²SCAN puts the filled 5f levels of plutonium too high and the empty ones too low, which can close a gap.", "The ground state's two gaps alone don't show whether spin–orbit coupling has inverted the bands.", "r²SCAN can give a metal moments that are too large, or that the real one lacks, and can choose the wrong order."], "caution": "Some of these results are doubtful; see the notes after them.", "values": {"plasma_frequency_eV": 0.27, "rms_fermi_velocity_1e5_m_per_s": 1.26, "resistivity_times_mean_free_path_1e-16_ohm_m2": 987, "lowest_plasma_frequency_eV": 0.04, "highest_plasma_frequency_eV": 0.39, "resistivity_times_mean_free_path_along_best_axis_1e-16_ohm_m2": 506, "resistivity_times_mean_free_path_along_worst_axis_1e-16_ohm_m2": null}, "structure": {"cell": {"a": 6.523, "b": 3.822, "c": 7.017, "beta": 108.04}, "sites": [["Na", "1a", 0, 0, 0], ["Na", "1e", 0.5, 0.5, 0], ["Cr", "1f", 0, 0.5, 0.5], ["Pu", "1g", 0.5, 0, 0.5], ["S", "2m", 0.2121, 0, 0.7094], ["S", "2n", 0.2335, 0.5, 0.2705]], "relaxed_in": "r²SCAN", "starting_structure": "a calculated one from the Alexandria database"}, "ground_state": {"method": "r²SCAN", "program": "dft", "energy_above_hull_meV_per_atom": 79, "magnetic_order": "antiferromagnetic"}, "notes_on_the_results": {"notes": ["The plasma frequency is 0.39 eV along b, 0.24 along a and 0.04 normal to the ab plane, with a root mean square of 0.27. On their own k-mesh, these sums have 0.036 states per eV and atom at the Fermi level.", "The resistivity times λ is 506 × 10⁻¹⁶ Ω m² along b, 983 along a and 21000 normal to the ab plane, with a harmonic mean of 987. A product of over 999 isn't given as a value, since it is only rough, and the k-mesh's noise can make it far too low.", "A plasma frequency under 0.2 eV may be mostly the k-mesh's noise.", "In this method it has few carriers, whose number rests on a slight overlap of the bands, so these figures are only rough.", "The remaining notes are on the crystal's structure and ground state.", "The ground state's moments on plutonium are the spins alone, without the orbital moments that spin–orbit coupling brings. The real moments on plutonium, and their order, may be quite different, or they may vanish.", "Relaxing the crystal in its magnetic order failed or led to another order, so its structure is not its own minimum.", "The ground state's bands, in r²SCAN, touch or overlap only slightly, and that functional can close a real gap."]}, "run_times": {"this_property": ["r²SCAN single point with band energies, 11 runs (16 atoms, 288 k-points, spin-polarised): from 74 s (bands at 67 k-points) to 3.9 min (bands at 468 k-points) on 16 vCPUs (Intel Xeon), summing to 26 min.", "BoltzTraP2, band interpolation and Boltzmann transport, 3 runs (16 atoms, 10 bands): from 3 s (185 irreducible k-points) to 4 s (67 irreducible k-points) on 4 vCPUs (AMD EPYC), summing to 10 s.", "Together these used 6.9 vCPU-hours."]}}